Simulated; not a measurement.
{"formula": "Cs2BaOs3O12", "space_group": "R-3m", "property": "band gap", "method": {"name": "HSE06, without phonons or spin–orbit coupling, but for the values that name the coupling", "program": "dft", "known_error": "In our tests HSE06 closed several narrow gaps, of up to 0.3 eV, and an optical one of 0.75 eV. A zero can also be false where the real crystal has a lower symmetry."}, "notes": ["The calculation keeps the crystal's symmetry, so it could miss a gap that needs orbitals or charges to order, or atoms to pair.", "The change that spin–orbit coupling makes to the gap is from HSE06 made self-consistent with it.", "A gap that the coupling opens usually lies between inverted bands."], "caution": "The crystal's structure or ground state is in some doubt; see the notes after the results.", "values": {"band_gap_eV": 0.0, "band_gap_with_spin_orbit_eV": 0.12}, "structure": {"cell": {"a": 7.373, "c": 18.009}, "sites": [["Cs", "6c", 0, 0, 0.3973], ["Ba", "3a", 0, 0, 0], ["Os", "9d", 0.5, 0, 0.5], ["O", "18h", 0.1259, 0.8741, 0.1496], ["O", "18h", 0.1396, 0.8604, 0.7368]], "relaxed_in": "r²SCAN", "starting_structure": "a calculated one from the Alexandria database"}, "ground_state": {"method": "r²SCAN", "program": "dft", "energy_above_hull_meV_per_atom": 21, "band_gap_eV": 0.0, "band_gap_with_spin_orbit_eV": 0.0, "magnetic_order": "none"}, "notes_on_the_results": {"notes": ["The bands touch, cross or nearly do, so any gap is under 0.05 eV.", "The band edges aren't followed once the gap has closed, so how far the bands overlap or have crossed is unknown.", "The remaining notes are on the crystal's structure and ground state.", "The ground state's bands, in r²SCAN, touch or overlap only slightly, and that functional can close a real gap."]}, "run_times": {"this_property": ["HSE06 single point with band energies (18 atoms, 4×4×4 k-mesh, bands at 4 k-points): 54 s on 16 vCPUs (Intel Xeon).", "HSE06 single point (18 atoms, 4×4×4 k-mesh): 33 s on 16 vCPUs (Intel Xeon).", "HSE06+SOC single point with band energies, 2 runs (18 atoms, 4×4×4 k-mesh): 4.7 min (bands at 1 k-point) and 9.2 min (bands at 14 k-points) on 32 vCPUs (Intel Xeon).", "Together these used 7.8 vCPU-hours."]}}